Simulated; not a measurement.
{"material": "amorphous Ti₀.₇Zr₀.₃O₂ on 4H-SiC", "family": "amorphous insulators on GaN and silicon carbide", "design": {"channel": "4H-SiC", "host": "Ti", "guest": "Zr", "share": 0.3, "nitrogen": 0}, "what": "one periodic stack of amorphous Ti₀.₇Zr₀.₃O₂ and 4H-SiC(0001), with two interfaces", "formula": "Ti23Zr10C120H24O78Si120", "method": "Quenched from the melt with the learned potential PET-MAD, and partly relaxed in r²SCAN with the channel's inner planes held. The barriers use this stack's line-up, HSE06 edges for the channel, and dielectric-dependent PBE0 edges for the vibrating glass. The channel is two mirrored halves, whose backs are capped with hydrogen and face each other across a gap.", "check_against_measurements": {"summary": "Barriers for holes were compared with 18 photoemission values from three groups, mostly of simple oxides on GaN. A change of insulator within one group's values was 0.63 eV off, against 1.03 eV for predicting no change, but among the metal oxides alone it was hardly better than predicting no change. Barriers for electrons failed the same check (1.6 eV off, no better than no change), and oxynitrides, the interface's own dipole and the other properties are unchecked.", "properties": {"barrier for holes": {"bar": "missed, with an error in a change of 0.63 eV, where 0.5 was allowed and predicting no change gives 1.03", "least_change_taken_as_resolved": "0.65 eV"}}, "failed": {"barrier for electrons": "an error in a change of 1.63 eV, against a bar of 0.50 and 1.60 for predicting no change"}}, "known_limit": "Against 12 measured cases on GaN and SiC, ten of this method's conduction edges were within about 0.8 eV, as often high as low. MgO's was about 3 eV too low, and that of an oxide of Al and Ti 1.5 eV too high. So a change in the barrier for electrons between insulators was no better than predicting none.", "caveats": ["By our own rule, a cell is partly crystallised if its cations' strongest Bragg peak is over half a perfect crystal's. Glassy ones have 0.15 to 0.4 of it, and some lie between.", "The hybrid's gaps of these glasses can miss those of real films by about 2 eV either way. Silica's is 9.9 eV against a measured 8.9 (Afanas'ev and Stesmans, 2000), and MgO's barriers on GaN are 2.3 eV for holes and 0.1 for electrons, against a measured 1.2 and 2.8 (Supardan and colleagues, 2019)."], "quench_ps": 14.1, "partly_crystallised": false, "strongest_bragg_peak_of_the_cations": 0.416, "barriers_ev": {"electrons": -0.59, "holes": 2.063}, "r2scan_gap_at_one_k_point_ev": 1.75, "largest_force_left_ev_angstrom": 0.138, "structure_from_learned_potential": {"lattice_angstrom": [[9.228, 5.328, 0.0], [-9.228, 5.328, 0.0], [0.0, 0.0, 43.963]], "sites_fractional": [["Si", 0.0041, 0.4985, 0.6222], ["Si", 0.1642, 0.8308, 0.6253], ["Si", 0.0009, 0.9993, 0.6247], ["Si", 0.1704, 0.3388, 0.6259], ["Si", 0.3373, 0.6684, 0.6248], ["Si", 0.3357, 0.1639, 0.6241], ["Si", 0.5038, 0.4998, 0.6245], ["Si", 0.668, 0.8351, 0.6219], ["Si", 0.4987, 0.9967, 0.6236], ["Si", 0.6664, 0.331, 0.6238], ["Si", 0.8347, 0.6656, 0.6231], ["Si", 0.8334, 0.169, 0.6243], ["C", 0.1701, 0.6678, 0.6097], ["C", 0.3313, 0.9961, 0.6096], ["C", 0.1688, 0.1691, 0.6115], ["C", 0.3369, 0.5017, 0.6104], ["C", 0.4994, 0.8325, 0.6087], ["C", 0.5005, 0.3324, 0.6096], ["C", 0.6688, 0.6662, 0.6092], ["C", 0.8367, 0.003, 0.6097], ["C", 0.6652, 0.1643, 0.6092], ["C", 0.8354, 0.4988, 0.6093], ["C", 0.0005, 0.833, 0.6096], ["C", 0.003, 0.3323, 0.6094], ["Si", 0.1678, 0.6674, 0.5665], ["Si", 0.3327, 0.999, 0.5665], ["Si", 0.167, 0.1675, 0.5672], ["Si", 0.3338, 0.5003, 0.5668], ["Si", 0.4992, 0.833, 0.566], ["Si", 0.4998, 0.333, 0.5665], ["Si", 0.6669, 0.6662, 0.5662], ["Si", 0.8343, 0.001, 0.5665], ["Si", 0.6661, 0.166, 0.5664], ["Si", 0.8336, 0.4997, 0.5662], ["Si", 0.0002, 0.8333, 0.5664], ["Si", 0.0007, 0.3329, 0.5664], ["C", 0.1667, 0.5, 0.5519], ["C", 0.3333, 0.8333, 0.5519], ["C", 0.1667, 1.0, 0.5519], ["C", 0.3333, 0.3333, 0.5519], ["C", 0.5, 0.6667, 0.5519], ["C", 0.5, 0.1667, 0.5519], ["C", 0.6667, 0.5, 0.5519], ["C", 0.8333, 0.8333, 0.5519], ["C", 0.6667, 1.0, 0.5519], ["C", 0.8333, 0.3333, 0.5519], ["C", 0.0, 0.6667, 0.5519], ["C", 0.0, 0.1667, 0.5519], ["Si", 0.1667, 0.5, 0.5088], ["Si", 0.3333, 0.8333, 0.5088], ["Si", 0.1667, 1.0, 0.5088], ["Si", 0.3333, 0.3333, 0.5088], ["Si", 0.5, 0.6667, 0.5088], ["Si", 0.5, 0.1667, 0.5088], ["Si", 0.6667, 0.5, 0.5088], ["Si", 0.8333, 0.8333, 0.5088], ["Si", 0.6667, 1.0, 0.5088], ["Si", 0.8333, 0.3333, 0.5088], ["Si", 0.0, 0.6667, 0.5088], ["Si", 0.0, 0.1667, 0.5088], ["C", 0.1667, 0.6667, 0.4945], ["C", 0.3333, 0.0, 0.4945], ["C", 0.1667, 0.1667, 0.4945], ["C", 0.3333, 0.5, 0.4945], ["C", 0.5, 0.8333, 0.4945], ["C", 0.5, 0.3333, 0.4945], ["C", 0.6667, 0.6667, 0.4945], ["C", 0.8333, 0.0, 0.4945], ["C", 0.6667, 0.1667, 0.4945], ["C", 0.8333, 0.5, 0.4945], ["C", 0.0, 0.8333, 0.4945], ["C", 0.0, 0.3333, 0.4945], ["Si", 0.1667, 0.6667, 0.4515], ["Si", 0.3333, 0.0, 0.4515], ["Si", 0.1667, 0.1667, 0.4515], ["Si", 0.3333, 0.5, 0.4515], ["Si", 0.5, 0.8333, 0.4515], ["Si", 0.5, 0.3333, 0.4515], ["Si", 0.6667, 0.6667, 0.4515], ["Si", 0.8333, 0.0, 0.4515], ["Si", 0.6667, 0.1667, 0.4515], ["Si", 0.8333, 0.5, 0.4515], ["Si", 0.0, 0.8333, 0.4515], ["Si", 0.0, 0.3333, 0.4515], ["C", 1.0, 0.5, 0.4373], ["C", 0.1667, 0.8333, 0.4373], ["C", 0.0, 0.0, 0.4373], ["C", 0.1667, 0.3333, 0.4373], ["C", 0.3333, 0.6667, 0.4373], ["C", 0.3333, 0.1667, 0.4373], ["C", 0.5, 0.5, 0.4373], ["C", 0.6667, 0.8333, 0.4373], ["C", 0.5, 1.0, 0.4373], ["C", 0.6667, 0.3333, 0.4373], ["C", 0.8333, 0.6667, 0.4373], ["C", 0.8333, 0.1667, 0.4373], ["Si", 1.0, 0.5, 0.3943], ["Si", 0.1667, 0.8333, 0.3943], ["Si", 0.0, 0.0, 0.3943], ["Si", 0.1667, 0.3333, 0.3943], ["Si", 0.3333, 0.6667, 0.3943], ["Si", 0.3333, 0.1667, 0.3943], ["Si", 0.5, 0.5, 0.3943], ["Si", 0.6667, 0.8333, 0.3943], ["Si", 0.5, 1.0, 0.3943], ["Si", 0.6667, 0.3333, 0.3943], ["Si", 0.8333, 0.6667, 0.3943], ["Si", 0.8333, 0.1667, 0.3943], ["C", 0.1667, 0.6667, 0.3799], ["C", 0.3333, 0.0, 0.3799], ["C", 0.1667, 0.1667, 0.3799], ["C", 0.3333, 0.5, 0.3799], ["C", 0.5, 0.8333, 0.3799], ["C", 0.5, 0.3333, 0.3799], ["C", 0.6667, 0.6667, 0.3799], ["C", 0.8333, 0.0, 0.3799], ["C", 0.6667, 0.1667, 0.3799], ["C", 0.8333, 0.5, 0.3799], ["C", 0.0, 0.8333, 0.3799], ["C", 0.0, 0.3333, 0.3799], ["H", 0.1667, 0.6667, 0.3556], ["H", 0.3333, 0.0, 0.3556], ["H", 0.1667, 0.1667, 0.3556], ["H", 0.3333, 0.5, 0.3556], ["H", 0.5, 0.8333, 0.3556], ["H", 0.5, 0.3333, 0.3556], ["H", 0.6667, 0.6667, 0.3556], ["H", 0.8333, 0.0, 0.3556], ["H", 0.6667, 0.1667, 0.3556], ["H", 0.8333, 0.5, 0.3556], ["H", 0.0, 0.8333, 0.3556], ["H", 0.0, 0.3333, 0.3556], ["Si", 1.0, 0.5023, 0.0006], ["Si", 0.1622, 0.8334, 0.9987], ["Si", 0.0013, 0.006, 0.0002], ["Si", 0.1636, 0.3366, 0.0003], ["Si", 0.3306, 0.6698, 0.0006], ["Si", 0.3297, 0.1763, 0.9985], ["Si", 0.5058, 0.5062, 0.9983], ["Si", 0.6621, 0.8337, 0.0], ["Si", 0.4996, 0.0021, 0.9998], ["Si", 0.6605, 0.3292, 0.999], ["Si", 0.8326, 0.6754, 0.9986], ["Si", 0.8323, 0.1712, 0.0004], ["C", 0.165, 0.6701, 0.0148], ["C", 0.3305, 0.0041, 0.0118], ["C", 0.1645, 0.1713, 0.0151], ["C", 0.335, 0.503, 0.0129], ["C", 0.4973, 0.8352, 0.0148], ["C", 0.4991, 0.3372, 0.0137], ["C", 0.6673, 0.6707, 0.0146], ["C", 0.8313, 0.0018, 0.0134], ["C", 0.6647, 0.1672, 0.0149], ["C", 0.83, 0.5028, 0.012], ["C", 0.9997, 0.837, 0.014], ["C", 0.9988, 0.3363, 0.0153], ["Si", 0.1665, 0.6676, 0.0574], ["Si", 0.3326, 0.0008, 0.0562], ["Si", 0.1664, 0.1675, 0.0574], ["Si", 0.3341, 0.5004, 0.0566], ["Si", 0.4997, 0.8337, 0.0574], ["Si", 0.4998, 0.3341, 0.0567], ["Si", 0.6669, 0.6671, 0.0571], ["Si", 0.8329, 0.0002, 0.0568], ["Si", 0.6662, 0.1667, 0.0573], ["Si", 0.8323, 0.5005, 0.0563], ["Si", 1.0, 0.8337, 0.057], ["Si", 0.9998, 0.3337, 0.0576], ["C", 0.1667, 0.5, 0.0715], ["C", 0.3333, 0.8333, 0.0715], ["C", 0.1667, 1.0, 0.0715], ["C", 0.3333, 0.3333, 0.0715], ["C", 0.5, 0.6667, 0.0715], ["C", 0.5, 0.1667, 0.0715], ["C", 0.6667, 0.5, 0.0715], ["C", 0.8333, 0.8333, 0.0715], ["C", 0.6667, 1.0, 0.0715], ["C", 0.8333, 0.3333, 0.0715], ["C", 0.0, 0.6667, 0.0715], ["C", 0.0, 0.1667, 0.0715], ["Si", 0.1667, 0.5, 0.1145], ["Si", 0.3333, 0.8333, 0.1145], ["Si", 0.1667, 1.0, 0.1145], ["Si", 0.3333, 0.3333, 0.1145], ["Si", 0.5, 0.6667, 0.1145], ["Si", 0.5, 0.1667, 0.1145], ["Si", 0.6667, 0.5, 0.1145], ["Si", 0.8333, 0.8333, 0.1145], ["Si", 0.6667, 1.0, 0.1145], ["Si", 0.8333, 0.3333, 0.1145], ["Si", 0.0, 0.6667, 0.1145], ["Si", 0.0, 0.1667, 0.1145], ["C", 0.1667, 0.6667, 0.1289], ["C", 0.3333, 0.0, 0.1289], ["C", 0.1667, 0.1667, 0.1289], ["C", 0.3333, 0.5, 0.1289], ["C", 0.5, 0.8333, 0.1289], ["C", 0.5, 0.3333, 0.1289], ["C", 0.6667, 0.6667, 0.1289], ["C", 0.8333, 0.0, 0.1289], ["C", 0.6667, 0.1667, 0.1289], ["C", 0.8333, 0.5, 0.1289], ["C", 0.0, 0.8333, 0.1289], ["C", 0.0, 0.3333, 0.1289], ["Si", 0.1667, 0.6667, 0.1718], ["Si", 0.3333, 0.0, 0.1718], ["Si", 0.1667, 0.1667, 0.1718], ["Si", 0.3333, 0.5, 0.1718], ["Si", 0.5, 0.8333, 0.1718], ["Si", 0.5, 0.3333, 0.1718], ["Si", 0.6667, 0.6667, 0.1718], ["Si", 0.8333, 0.0, 0.1718], ["Si", 0.6667, 0.1667, 0.1718], ["Si", 0.8333, 0.5, 0.1718], ["Si", 0.0, 0.8333, 0.1718], ["Si", 0.0, 0.3333, 0.1718], ["C", 1.0, 0.5, 0.186], ["C", 0.1667, 0.8333, 0.186], ["C", 0.0, 0.0, 0.186], ["C", 0.1667, 0.3333, 0.186], ["C", 0.3333, 0.6667, 0.186], ["C", 0.3333, 0.1667, 0.186], ["C", 0.5, 0.5, 0.186], ["C", 0.6667, 0.8333, 0.186], ["C", 0.5, 1.0, 0.186], ["C", 0.6667, 0.3333, 0.186], ["C", 0.8333, 0.6667, 0.186], ["C", 0.8333, 0.1667, 0.186], ["Si", 1.0, 0.5, 0.2291], ["Si", 0.1667, 0.8333, 0.2291], ["Si", 0.0, 0.0, 0.2291], ["Si", 0.1667, 0.3333, 0.2291], ["Si", 0.3333, 0.6667, 0.2291], ["Si", 0.3333, 0.1667, 0.2291], ["Si", 0.5, 0.5, 0.2291], ["Si", 0.6667, 0.8333, 0.2291], ["Si", 0.5, 1.0, 0.2291], ["Si", 0.6667, 0.3333, 0.2291], ["Si", 0.8333, 0.6667, 0.2291], ["Si", 0.8333, 0.1667, 0.2291], ["C", 0.1667, 0.6667, 0.2434], ["C", 0.3333, 0.0, 0.2434], ["C", 0.1667, 0.1667, 0.2434], ["C", 0.3333, 0.5, 0.2434], ["C", 0.5, 0.8333, 0.2434], ["C", 0.5, 0.3333, 0.2434], ["C", 0.6667, 0.6667, 0.2434], ["C", 0.8333, 0.0, 0.2434], ["C", 0.6667, 0.1667, 0.2434], ["C", 0.8333, 0.5, 0.2434], ["C", 0.0, 0.8333, 0.2434], ["C", 0.0, 0.3333, 0.2434], ["H", 0.1667, 0.6667, 0.2678], ["H", 0.3333, 0.0, 0.2678], ["H", 0.1667, 0.1667, 0.2678], ["H", 0.3333, 0.5, 0.2678], ["H", 0.5, 0.8333, 0.2678], ["H", 0.5, 0.3333, 0.2678], ["H", 0.6667, 0.6667, 0.2678], ["H", 0.8333, 0.0, 0.2678], ["H", 0.6667, 0.1667, 0.2678], ["H", 0.8333, 0.5, 0.2678], ["H", 0.0, 0.8333, 0.2678], ["H", 0.0, 0.3333, 0.2678], ["O", 0.8838, 0.4817, 0.8598], ["O", 0.1478, 0.3907, 0.729], ["O", 0.6872, 0.4646, 0.804], ["Ti", 0.1814, 0.2318, 0.8118], ["Zr", 0.9406, 0.9012, 0.8159], ["Zr", 0.7293, 0.2325, 0.6941], ["O", 0.1999, 0.3797, 0.7856], ["O", 0.594, 0.4844, 0.7406], ["Ti", 0.5053, 0.3514, 0.8261], ["Ti", 0.0689, 0.6874, 0.7478], ["Zr", 0.5404, 0.8002, 0.6946], ["O", 0.9491, 0.1508, 0.7714], ["O", 0.325, 0.6817, 0.9632], ["O", 0.5302, 0.8862, 0.8551], ["O", 0.6886, 0.0159, 0.7084], ["O", 0.0163, 0.0135, 0.9631], ["O", 0.4739, 0.1455, 0.9081], ["O", 0.3432, 0.6696, 0.6632], ["O", 0.4192, 0.7804, 0.7999], ["Ti", 0.7013, 0.5916, 0.7727], ["Ti", 0.0734, 0.7675, 0.859], ["O", 0.3314, 0.6143, 0.8627], ["O", 0.7878, 0.8014, 0.781], ["Ti", 0.8716, 0.4955, 0.8991], ["Ti", 0.3266, 0.4418, 0.8668], ["Ti", 0.2133, 0.5083, 0.6925], ["O", 0.8302, 0.189, 0.6608], ["O", 0.6405, 0.817, 0.9632], ["O", 0.3781, 0.2869, 0.7917], ["O", 0.8383, 0.1882, 0.9636], ["O", 0.0334, 0.2176, 0.9151], ["O", 0.5541, 0.7186, 0.9099], ["Ti", 0.9453, 0.248, 0.8421], ["Zr", 0.0043, 0.8788, 0.9297], ["Ti", 0.1683, 0.6711, 0.9349], ["O", 0.1808, 0.3686, 0.6635], ["O", 0.3267, 0.7845, 0.9145], ["O", 0.8543, 0.2523, 0.7337], ["Ti", 0.984, 0.6217, 0.685], ["O", 0.1499, 0.3343, 0.9629], ["Ti", 0.9762, 0.3217, 0.9356], ["O", 0.0631, 0.5034, 0.9107], ["O", 0.0523, 0.5318, 0.7715], ["O", 0.1488, 0.821, 0.663], ["O", 0.4647, 0.0764, 0.7714], ["O", 0.628, 0.9938, 0.9147], ["O", 0.8275, 0.8439, 0.9081], ["O", 0.5005, 0.494, 0.8489], ["O", 0.9017, 0.6429, 0.7718], ["O", 0.2886, 0.2407, 0.847], ["O", 0.6405, 0.9314, 0.7676], ["Ti", 0.6149, 0.7969, 0.7985], ["O", 0.4151, 0.8655, 0.7231], ["O", 0.5368, 0.5262, 0.9614], ["O", 0.5213, 0.1644, 0.7096], ["O", 0.9141, 0.7106, 0.8315], ["O", 0.5198, 0.5025, 0.6618], ["O", 0.1775, 0.0586, 0.9105], ["O", 0.1403, 0.8119, 0.9607], ["Ti", 0.668, 0.6497, 0.9319], ["O", 0.3165, 0.2024, 0.9625], ["O", 0.0177, 0.5043, 0.9638], ["O", 0.8004, 0.3083, 0.9153], ["O", 0.6664, 0.3309, 0.6606], ["Zr", 0.6657, 0.5497, 0.6943], ["Ti", 0.0175, 0.3391, 0.7611], ["O", 0.6584, 0.8372, 0.6581], ["O", 0.2856, 0.8895, 0.8615], ["O", 0.2177, 0.003, 0.7153], ["Zr", 0.3592, 0.4428, 0.7516], ["Zr", 0.3267, 0.0903, 0.8734], ["O", 0.0032, 0.9912, 0.6619], ["O", 0.3882, 0.5839, 0.7145], ["O", 0.9741, 0.7499, 0.716], ["O", 0.0312, 0.7202, 0.9027], ["Ti", 0.2071, 0.2313, 0.9321], ["O", 0.8213, 0.4736, 0.7045], ["O", 0.1231, 0.6186, 0.7119], ["O", 0.8386, 0.657, 0.6612], ["O", 0.7286, 0.5438, 0.9103], ["O", 0.5291, 0.6058, 0.7846], ["O", 0.1339, 0.0453, 0.7917], ["O", 0.8968, 0.3264, 0.81], ["O", 0.672, 0.7246, 0.7096], ["Ti", 0.4327, 0.9, 0.7632], ["O", 0.836, 0.7057, 0.9611], ["O", 0.3139, 0.2609, 0.7349], ["O", 0.1297, 0.6692, 0.8306], ["O", 0.987, 0.1101, 0.8268], ["Ti", 0.0301, 0.9353, 0.6995], ["O", 0.1421, 0.3597, 0.8458], ["Zr", 0.2936, 0.0961, 0.7596], ["Ti", 0.4993, 0.8252, 0.9352], ["Ti", 0.3511, 0.7668, 0.8419], ["O", 0.2179, 0.8437, 0.7647], ["O", 0.3426, 0.1458, 0.6612], ["Ti", 0.6125, 0.1622, 0.9323], ["O", 0.0884, 0.945, 0.8544], ["O", 0.0208, 0.5049, 0.6598], ["O", 0.4887, 0.9861, 0.6615], ["O", 0.3253, 0.3702, 0.9052], ["O", 0.6374, 0.2955, 0.9628], ["O", 0.737, 0.854, 0.8338], ["O", 0.5083, 0.9963, 0.9625], ["Ti", 0.3755, 0.035, 0.6879], ["Ti", 0.8125, 0.049, 0.7408], ["O", 0.5086, 0.2131, 0.8472], ["Zr", 0.701, 0.9165, 0.8794], ["Zr", 0.9261, 0.5317, 0.8106], ["O", 0.8189, 0.1258, 0.869], ["O", 0.9406, 0.9972, 0.7238]]}, "structure_after_r2scan": {"lattice_angstrom": [[9.228, 5.328, 0.0], [-9.228, 5.328, 0.0], [0.0, 0.0, 43.963]], "sites_fractional": [["Si", 0.0038, 0.4973, 0.6216], ["Si", 0.1691, 0.8334, 0.6246], ["Si", 0.9993, 0.996, 0.6249], ["Si", 0.1684, 0.3351, 0.6242], ["Si", 0.3365, 0.666, 0.6247], ["Si", 0.3343, 0.1659, 0.6227], ["Si", 0.5027, 0.4984, 0.6233], ["Si", 0.6671, 0.8337, 0.6224], ["Si", 0.5001, 0.9992, 0.623], ["Si", 0.6637, 0.3284, 0.6237], ["Si", 0.8348, 0.6624, 0.6236], ["Si", 0.8317, 0.1666, 0.6239], ["C", 0.1702, 0.6673, 0.6097], ["C", 0.3332, 0.9987, 0.6088], ["C", 0.1658, 0.1659, 0.6107], ["C", 0.3358, 0.5, 0.6098], ["C", 0.4989, 0.8321, 0.609], ["C", 0.5, 0.3321, 0.6088], ["C", 0.6696, 0.6659, 0.6094], ["C", 0.8357, 0.0008, 0.6099], ["C", 0.6658, 0.1647, 0.6087], ["C", 0.8338, 0.4962, 0.6095], ["C", 0.0006, 0.8306, 0.6101], ["C", 0.0011, 0.3304, 0.609], ["Si", 0.168, 0.6675, 0.5664], ["Si", 0.3332, 0.9995, 0.5661], ["Si", 0.1661, 0.1666, 0.5667], ["Si", 0.3337, 0.5001, 0.5665], ["Si", 0.499, 0.8329, 0.5662], ["Si", 0.4999, 0.3329, 0.566], ["Si", 0.6675, 0.6664, 0.5663], ["Si", 0.8341, 0.0005, 0.5666], ["Si", 0.6663, 0.1662, 0.5661], ["Si", 0.8331, 0.4991, 0.5662], ["Si", 1.0, 0.8327, 0.5666], ["Si", 0.0001, 0.3323, 0.5661], ["C", 0.1667, 0.5, 0.5519], ["C", 0.3333, 0.8333, 0.5519], ["C", 0.1667, 1.0, 0.5519], ["C", 0.3333, 0.3333, 0.5519], ["C", 0.5, 0.6667, 0.5519], ["C", 0.5, 0.1667, 0.5519], ["C", 0.6667, 0.5, 0.5519], ["C", 0.8333, 0.8333, 0.5519], ["C", 0.6667, 1.0, 0.5519], ["C", 0.8333, 0.3333, 0.5519], ["C", 0.0, 0.6667, 0.5519], ["C", 0.0, 0.1667, 0.5519], ["Si", 0.1667, 0.5, 0.5088], ["Si", 0.3333, 0.8333, 0.5088], ["Si", 0.1667, 1.0, 0.5088], ["Si", 0.3333, 0.3333, 0.5088], ["Si", 0.5, 0.6667, 0.5088], ["Si", 0.5, 0.1667, 0.5088], ["Si", 0.6667, 0.5, 0.5088], ["Si", 0.8333, 0.8333, 0.5088], ["Si", 0.6667, 1.0, 0.5088], ["Si", 0.8333, 0.3333, 0.5088], ["Si", 0.0, 0.6667, 0.5088], ["Si", 0.0, 0.1667, 0.5088], ["C", 0.1667, 0.6667, 0.4945], ["C", 0.3333, 0.0, 0.4945], ["C", 0.1667, 0.1667, 0.4945], ["C", 0.3333, 0.5, 0.4945], ["C", 0.5, 0.8333, 0.4945], ["C", 0.5, 0.3333, 0.4945], ["C", 0.6667, 0.6667, 0.4945], ["C", 0.8333, 0.0, 0.4945], ["C", 0.6667, 0.1667, 0.4945], ["C", 0.8333, 0.5, 0.4945], ["C", 0.0, 0.8333, 0.4945], ["C", 0.0, 0.3333, 0.4945], ["Si", 0.1667, 0.6667, 0.4515], ["Si", 0.3333, 0.0, 0.4515], ["Si", 0.1667, 0.1667, 0.4515], ["Si", 0.3333, 0.5, 0.4515], ["Si", 0.5, 0.8333, 0.4515], ["Si", 0.5, 0.3333, 0.4515], ["Si", 0.6667, 0.6667, 0.4515], ["Si", 0.8333, 0.0, 0.4515], ["Si", 0.6667, 0.1667, 0.4515], ["Si", 0.8333, 0.5, 0.4515], ["Si", 0.0, 0.8333, 0.4515], ["Si", 0.0, 0.3333, 0.4515], ["C", 1.0, 0.5, 0.4373], ["C", 0.1667, 0.8333, 0.4373], ["C", 0.0, 0.0, 0.4373], ["C", 0.1667, 0.3333, 0.4373], ["C", 0.3333, 0.6667, 0.4373], ["C", 0.3333, 0.1667, 0.4373], ["C", 0.5, 0.5, 0.4373], ["C", 0.6667, 0.8333, 0.4373], ["C", 0.5, 1.0, 0.4373], ["C", 0.6667, 0.3333, 0.4373], ["C", 0.8333, 0.6667, 0.4373], ["C", 0.8333, 0.1667, 0.4373], ["Si", 1.0, 0.5, 0.3943], ["Si", 0.1667, 0.8333, 0.3943], ["Si", 0.0, 0.0, 0.3943], ["Si", 0.1667, 0.3333, 0.3943], ["Si", 0.3333, 0.6667, 0.3943], ["Si", 0.3333, 0.1667, 0.3943], ["Si", 0.5, 0.5, 0.3943], ["Si", 0.6667, 0.8333, 0.3943], ["Si", 0.5, 1.0, 0.3943], ["Si", 0.6667, 0.3333, 0.3943], ["Si", 0.8333, 0.6667, 0.3943], ["Si", 0.8333, 0.1667, 0.3943], ["C", 0.1667, 0.6667, 0.3799], ["C", 0.3333, 0.0, 0.3799], ["C", 0.1667, 0.1667, 0.3799], ["C", 0.3333, 0.5, 0.3799], ["C", 0.5, 0.8333, 0.3799], ["C", 0.5, 0.3333, 0.3799], ["C", 0.6667, 0.6667, 0.3799], ["C", 0.8333, 0.0, 0.3799], ["C", 0.6667, 0.1667, 0.3799], ["C", 0.8333, 0.5, 0.3799], ["C", 0.0, 0.8333, 0.3799], ["C", 0.0, 0.3333, 0.3799], ["H", 0.1667, 0.6667, 0.3556], ["H", 0.3333, 0.0, 0.3556], ["H", 0.1667, 0.1667, 0.3556], ["H", 0.3333, 0.5, 0.3556], ["H", 0.5, 0.8333, 0.3556], ["H", 0.5, 0.3333, 0.3556], ["H", 0.6667, 0.6667, 0.3556], ["H", 0.8333, 0.0, 0.3556], ["H", 0.6667, 0.1667, 0.3556], ["H", 0.8333, 0.5, 0.3556], ["H", 0.0, 0.8333, 0.3556], ["H", 0.0, 0.3333, 0.3556], ["Si", 0.9999, 0.5002, 0.0005], ["Si", 0.1625, 0.831, 0.999], ["Si", 0.0022, 0.0043, 1.0], ["Si", 0.1638, 0.3341, 0.0003], ["Si", 0.3307, 0.6675, 0.0009], ["Si", 0.3305, 0.173, 0.999], ["Si", 0.5046, 0.5029, 0.9992], ["Si", 0.6625, 0.8307, 0.0002], ["Si", 0.5003, 0.9997, 0.0], ["Si", 0.6608, 0.3269, 0.9989], ["Si", 0.8327, 0.6728, 0.9993], ["Si", 0.8321, 0.1689, 1.0], ["C", 0.1649, 0.6678, 0.0147], ["C", 0.3313, 0.0017, 0.0118], ["C", 0.1651, 0.1693, 0.015], ["C", 0.3343, 0.5009, 0.013], ["C", 0.4978, 0.8331, 0.0148], ["C", 0.4994, 0.3346, 0.0138], ["C", 0.667, 0.6681, 0.0149], ["C", 0.8319, 0.0001, 0.0129], ["C", 0.6653, 0.1654, 0.0148], ["C", 0.8302, 0.5005, 0.0119], ["C", 0.0002, 0.8357, 0.014], ["C", 0.9986, 0.3341, 0.0149], ["Si", 0.1663, 0.6671, 0.0574], ["Si", 0.3327, 0.0003, 0.0563], ["Si", 0.1664, 0.1671, 0.0574], ["Si", 0.3337, 0.4999, 0.0568], ["Si", 0.4997, 0.8333, 0.0574], ["Si", 0.4999, 0.3336, 0.0568], ["Si", 0.6668, 0.6667, 0.0573], ["Si", 0.833, 0.9999, 0.0567], ["Si", 0.6664, 0.1663, 0.0573], ["Si", 0.8322, 0.4999, 0.0564], ["Si", 0.0001, 0.8336, 0.057], ["Si", 0.9997, 0.3332, 0.0574], ["C", 0.1667, 0.5, 0.0715], ["C", 0.3333, 0.8333, 0.0715], ["C", 0.1667, 1.0, 0.0715], ["C", 0.3333, 0.3333, 0.0715], ["C", 0.5, 0.6667, 0.0715], ["C", 0.5, 0.1667, 0.0715], ["C", 0.6667, 0.5, 0.0715], ["C", 0.8333, 0.8333, 0.0715], ["C", 0.6667, 1.0, 0.0715], ["C", 0.8333, 0.3333, 0.0715], ["C", 0.0, 0.6667, 0.0715], ["C", 0.0, 0.1667, 0.0715], ["Si", 0.1667, 0.5, 0.1145], ["Si", 0.3333, 0.8333, 0.1145], ["Si", 0.1667, 1.0, 0.1145], ["Si", 0.3333, 0.3333, 0.1145], ["Si", 0.5, 0.6667, 0.1145], ["Si", 0.5, 0.1667, 0.1145], ["Si", 0.6667, 0.5, 0.1145], ["Si", 0.8333, 0.8333, 0.1145], ["Si", 0.6667, 1.0, 0.1145], ["Si", 0.8333, 0.3333, 0.1145], ["Si", 0.0, 0.6667, 0.1145], ["Si", 0.0, 0.1667, 0.1145], ["C", 0.1667, 0.6667, 0.1289], ["C", 0.3333, 0.0, 0.1289], ["C", 0.1667, 0.1667, 0.1289], ["C", 0.3333, 0.5, 0.1289], ["C", 0.5, 0.8333, 0.1289], ["C", 0.5, 0.3333, 0.1289], ["C", 0.6667, 0.6667, 0.1289], ["C", 0.8333, 0.0, 0.1289], ["C", 0.6667, 0.1667, 0.1289], ["C", 0.8333, 0.5, 0.1289], ["C", 0.0, 0.8333, 0.1289], ["C", 0.0, 0.3333, 0.1289], ["Si", 0.1667, 0.6667, 0.1718], ["Si", 0.3333, 0.0, 0.1718], ["Si", 0.1667, 0.1667, 0.1718], ["Si", 0.3333, 0.5, 0.1718], ["Si", 0.5, 0.8333, 0.1718], ["Si", 0.5, 0.3333, 0.1718], ["Si", 0.6667, 0.6667, 0.1718], ["Si", 0.8333, 0.0, 0.1718], ["Si", 0.6667, 0.1667, 0.1718], ["Si", 0.8333, 0.5, 0.1718], ["Si", 0.0, 0.8333, 0.1718], ["Si", 0.0, 0.3333, 0.1718], ["C", 1.0, 0.5, 0.186], ["C", 0.1667, 0.8333, 0.186], ["C", 0.0, 0.0, 0.186], ["C", 0.1667, 0.3333, 0.186], ["C", 0.3333, 0.6667, 0.186], ["C", 0.3333, 0.1667, 0.186], ["C", 0.5, 0.5, 0.186], ["C", 0.6667, 0.8333, 0.186], ["C", 0.5, 1.0, 0.186], ["C", 0.6667, 0.3333, 0.186], ["C", 0.8333, 0.6667, 0.186], ["C", 0.8333, 0.1667, 0.186], ["Si", 1.0, 0.5, 0.2291], ["Si", 0.1667, 0.8333, 0.2291], ["Si", 0.0, 0.0, 0.2291], ["Si", 0.1667, 0.3333, 0.2291], ["Si", 0.3333, 0.6667, 0.2291], ["Si", 0.3333, 0.1667, 0.2291], ["Si", 0.5, 0.5, 0.2291], ["Si", 0.6667, 0.8333, 0.2291], ["Si", 0.5, 1.0, 0.2291], ["Si", 0.6667, 0.3333, 0.2291], ["Si", 0.8333, 0.6667, 0.2291], ["Si", 0.8333, 0.1667, 0.2291], ["C", 0.1667, 0.6667, 0.2434], ["C", 0.3333, 0.0, 0.2434], ["C", 0.1667, 0.1667, 0.2434], ["C", 0.3333, 0.5, 0.2434], ["C", 0.5, 0.8333, 0.2434], ["C", 0.5, 0.3333, 0.2434], ["C", 0.6667, 0.6667, 0.2434], ["C", 0.8333, 0.0, 0.2434], ["C", 0.6667, 0.1667, 0.2434], ["C", 0.8333, 0.5, 0.2434], ["C", 0.0, 0.8333, 0.2434], ["C", 0.0, 0.3333, 0.2434], ["H", 0.1667, 0.6667, 0.2678], ["H", 0.3333, 0.0, 0.2678], ["H", 0.1667, 0.1667, 0.2678], ["H", 0.3333, 0.5, 0.2678], ["H", 0.5, 0.8333, 0.2678], ["H", 0.5, 0.3333, 0.2678], ["H", 0.6667, 0.6667, 0.2678], ["H", 0.8333, 0.0, 0.2678], ["H", 0.6667, 0.1667, 0.2678], ["H", 0.8333, 0.5, 0.2678], ["H", 0.0, 0.8333, 0.2678], ["H", 0.0, 0.3333, 0.2678], ["O", 0.89, 0.5117, 0.8625], ["O", 0.1452, 0.3645, 0.726], ["O", 0.6853, 0.44, 0.8043], ["Ti", 0.1882, 0.217, 0.8113], ["Zr", 0.9434, 0.8892, 0.816], ["Zr", 0.6961, 0.19, 0.693], ["O", 0.1937, 0.3498, 0.7828], ["O", 0.5908, 0.463, 0.74], ["Ti", 0.5051, 0.3221, 0.8264], ["Ti", 0.0638, 0.662, 0.7476], ["Zr", 0.5374, 0.7676, 0.6954], ["O", 0.9314, 0.1367, 0.7709], ["O", 0.3252, 0.6786, 0.9634], ["O", 0.5261, 0.8695, 0.8568], ["O", 0.6651, 0.9861, 0.7094], ["O", 0.0203, 0.0135, 0.9627], ["O", 0.4787, 0.1347, 0.9085], ["O", 0.3421, 0.661, 0.6632], ["O", 0.4169, 0.7542, 0.8028], ["Ti", 0.6973, 0.5658, 0.7731], ["Ti", 0.0622, 0.7404, 0.8588], ["O", 0.3364, 0.5928, 0.8648], ["O", 0.7838, 0.7737, 0.7821], ["Ti", 0.87, 0.4975, 0.902], ["Ti", 0.3336, 0.4204, 0.8672], ["Ti", 0.211, 0.4914, 0.6908], ["O", 0.8208, 0.1784, 0.6606], ["O", 0.6408, 0.8094, 0.9632], ["O", 0.3797, 0.2647, 0.7916], ["O", 0.8358, 0.1845, 0.9628], ["O", 0.0412, 0.2194, 0.9141], ["O", 0.5506, 0.7091, 0.911], ["Ti", 0.9557, 0.2296, 0.8453], ["Zr", 0.0034, 0.8702, 0.9307], ["Ti", 0.169, 0.6669, 0.9352], ["O", 0.1765, 0.357, 0.6618], ["O", 0.329, 0.781, 0.9142], ["O", 0.8434, 0.2284, 0.7303], ["Ti", 0.9624, 0.5877, 0.6868], ["O", 0.1503, 0.3291, 0.9627], ["Ti", 0.9821, 0.3197, 0.9357], ["O", 0.0691, 0.4993, 0.9109], ["O", 0.0415, 0.4974, 0.7718], ["O", 0.1765, 0.8411, 0.6623], ["O", 0.4596, 0.0492, 0.7716], ["O", 0.6315, 0.9866, 0.9151], ["O", 0.8257, 0.8326, 0.9088], ["O", 0.5048, 0.4697, 0.8485], ["O", 0.8919, 0.6078, 0.7694], ["O", 0.2922, 0.2153, 0.8472], ["O", 0.6389, 0.9102, 0.7703], ["Ti", 0.6146, 0.7716, 0.7997], ["O", 0.4126, 0.7992, 0.7301], ["O", 0.5323, 0.5191, 0.962], ["O", 0.4891, 0.1275, 0.7102], ["O", 0.9271, 0.6987, 0.8256], ["O", 0.5154, 0.4986, 0.6604], ["O", 0.1766, 0.0478, 0.9106], ["O", 0.1406, 0.8085, 0.961], ["Ti", 0.6636, 0.6455, 0.9342], ["O", 0.319, 0.1965, 0.9626], ["O", 0.0167, 0.501, 0.9634], ["O", 0.8048, 0.3043, 0.9143], ["O", 0.6529, 0.3217, 0.6609], ["Zr", 0.6487, 0.515, 0.6932], ["Ti", 0.0148, 0.3193, 0.7563], ["O", 0.6559, 0.8352, 0.6585], ["O", 0.2741, 0.8669, 0.8616], ["O", 0.1962, 0.9869, 0.7141], ["Zr", 0.3604, 0.4208, 0.7507], ["Zr", 0.3284, 0.0707, 0.8751], ["O", 0.9995, 0.9824, 0.6622], ["O", 0.3871, 0.5468, 0.7112], ["O", 0.9759, 0.7292, 0.716], ["O", 0.0321, 0.7124, 0.9051], ["Ti", 0.2077, 0.22, 0.9329], ["O", 0.8065, 0.4444, 0.7047], ["O", 0.1126, 0.5897, 0.7122], ["O", 0.8389, 0.645, 0.662], ["O", 0.7255, 0.5372, 0.9126], ["O", 0.5246, 0.5811, 0.784], ["O", 0.1323, 0.0284, 0.7902], ["O", 0.8832, 0.3079, 0.8196], ["O", 0.6768, 0.7012, 0.7077], ["Ti", 0.4268, 0.8672, 0.767], ["O", 0.8359, 0.7031, 0.9619], ["O", 0.3182, 0.2414, 0.7342], ["O", 0.1283, 0.6429, 0.8316], ["O", 0.9896, 0.0999, 0.8243], ["Ti", 0.0081, 0.9106, 0.6995], ["O", 0.1576, 0.3437, 0.8439], ["Zr", 0.2946, 0.0731, 0.7582], ["Ti", 0.4982, 0.8218, 0.936], ["Ti", 0.3477, 0.7441, 0.8448], ["O", 0.2109, 0.8202, 0.764], ["O", 0.336, 0.1581, 0.6601], ["Ti", 0.6214, 0.1585, 0.933], ["O", 0.0718, 0.9179, 0.8552], ["O", 0.0217, 0.4998, 0.6589], ["O", 0.4945, 0.0038, 0.6608], ["O", 0.3328, 0.3524, 0.9056], ["O", 0.6394, 0.2924, 0.9624], ["O", 0.7365, 0.836, 0.8344], ["O", 0.5119, 0.992, 0.9626], ["Ti", 0.3458, 0.0255, 0.6832], ["Ti", 0.7975, 0.0294, 0.7415], ["O", 0.5085, 0.1831, 0.8471], ["Zr", 0.6985, 0.8968, 0.8809], ["Zr", 0.9245, 0.5098, 0.8113], ["O", 0.8307, 0.1028, 0.8713], ["O", 0.9214, 0.9731, 0.7243]]}, "definitions": "The barrier for holes is the channel's valence edge less the insulator's, and that for electrons is the insulator's conduction edge less the channel's. By our own rule, the glass's valence edge passes over one filled level for every 20 anions, which in oxides usually puts it 0.2 to 0.7 eV under the highest, and with nitrogen can put it further. Its conduction edge passes over up to as many empty levels that are spread over fewer than ten atoms.", "run_times": ["r²SCAN and HSE06 on the channel's crystal (8 atoms): 8 s on 16 vCPUs (Intel Xeon).", "melt, quench and vibrations of the glass with PET-MAD, 6 runs (102 atoms): 931 to 2,815 s each on 4 vCPUs (AMD EPYC, Intel Xeon).", "r²SCAN relaxation of the glass in the DFT code, 6 runs (102 atoms): 165 to 732 s each on 16 vCPUs (AMD EPYC, Intel Xeon).", "levels of the glass in the DFT code, once with HSE06 and twice with dielectric-dependent PBE0, 6 runs (102 atoms): 257 to 531 s each on 16 vCPUs (AMD EPYC, Intel Xeon).", "melt and quench of the insulator on the channel with PET-MAD, 10 runs (279 atoms): 669 to 2,172 s each on 16 vCPUs (AMD EPYC, Intel Xeon).", "r²SCAN relaxation of the stack in the DFT code, 10 runs (375 atoms): 197 to 633 s each on 16 vCPUs (AMD EPYC, Intel Xeon)."]}